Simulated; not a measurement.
{"formula": "Ra2CrUO6", "space_group": "Fm-3m", "property": "magnetic ordering temperature, exchange couplings and magnons", "method": {"name": "r²SCAN+U (U = 1 eV on Cr and 1 eV on uranium) fit to collinear orders' energies, with a classical Monte Carlo", "program": "The DFT code and UppASD 6.0.2", "known_error": "On oxides and fluorides with a U it was mostly too low, and came within a quarter of the measured ordering temperature for 7 of 9 in our first test but only 1 of 11 in a second, where it gave 0.1 to 2 times the measured one, and it was far too high for a ferromagnetic iodide."}, "notes": ["These values belong to the calculated collinear order, which may well not be the real one, and another order would have others.", "The couplings are from the energies of collinear orders, with the relaxed crystal held. 11 runs were made, in cells of up to 20 atoms. The k-meshes have 32 to 64 points.", "The Curie–Weiss temperature is much rougher than an ordering temperature, and can have the wrong sign where couplings compete.", "With a U the couplings and magnons may still be too strong. Classical spins order too low, which can hide that in the temperature.", "The remaining notes are on the crystal's structure and ground state.", "Nearly all the compounds of Ra from which the hull is built are copies of like elements' compounds, so a missing competing phase is likelier than usual.", "The ground state's moments on uranium are the spins alone, without the orbital moments that spin–orbit coupling brings. The real moments on uranium, and their order, may be quite different, or they may vanish.", "In our tests on oxides, the gap in r²SCAN with a U missed measured ones by 0.5 eV on average, and was about as often too wide as too narrow.", "With spin–orbit coupling a gap in r²SCAN+U is usually too narrow, so it needn't be nearer the real one than the gap without.", "r²SCAN+U can choose the wrong magnetic order, or give one to a crystal that really has none."], "caution": "Some of these results are doubtful; see the notes after them.", "structure": {"cell": {"a": 8.418}, "sites": [["Ra", "8c", 0.25, 0.25, 0.25], ["Cr", "4a", 0, 0, 0], ["U", "4b", 0.5, 0.5, 0.5], ["O", "24e", 0.2429, 0, 0]], "relaxed_in": "r²SCAN+U (U = 1 eV on Cr and 1 eV on uranium)", "starting_structure": "a guess, made by putting other elements into another crystal's structure, with its cell estimated from like compounds, by learned potentials and a fit to DFT's volumes"}, "values": {"curie_temperature_K": null}, "ground_state": {"method": "r²SCAN+U", "program": "dft", "energy_above_hull_meV_per_atom": 0, "magnetic_order": "ferrimagnetic", "kind_of_order_is_decided_in_this_method": false}, "notes_on_the_results": {"notes": ["Because of the f moments of U, none of the figures below is given as a value.", "They are fitted to E = −Σ J e·e over pairs of unit vectors, so a positive J favours parallel spins. There are 6 couplings, out to 8.4 Å, which take in those of longer bonds. Of the couplings, 2 are too small to tell from none, and taken as none. The fit misses the energies by 0.01 meV per spin, where those energies span 8.0 meV per spin. The spins are Cr 3.0 and U 1.0 μB, by the orders' net moments. Spin–orbit coupling is left out, and the functional describes the f moments of U badly, so what follows may be far from the truth.", "The chief couplings in meV, each with the first atom's number of such neighbours and how their spins lie: Cr–U −1.33 (6 at 4.21 Å, opposed); Cr–Cr −0.68 (12 at 5.95 Å, parallel), −0.06 (6 at 8.42 Å, parallel); U–U −0.11 (6 at 8.42 Å, parallel).", "All of one atom's couplings add up to: Cr −0.49, U +7.29 meV. In such a sum each counts as positive where it favours this order. In the model, parallel spins lie 8.0 meV per spin above this order, with the structure held.", "Cooled in UppASD, the model ends in a spiral or canted state, 0.36 meV per spin below this order. That gain is 17.6% of the cooled state's energy. In that state the Cr–U pairs at 4.21 Å that are opposed in this order have a mean cosine of −0.65, and the Cr–Cr pairs at 5.95 Å that are parallel in this order have a mean cosine of +0.14.", "In a classical Monte Carlo (UppASD) the cooled state orders at 4.3 K, against 17 K in mean field. That state isn't the collinear order that was calculated. The Curie–Weiss temperature is −48 K for these classical spins. In a ferrimagnet the Curie–Weiss temperature describes only the susceptibility far above the transition, and says little about the transition itself.", "With the same couplings, quantum spins that all had one S would have mean-field and Curie–Weiss temperatures (S + 1)/S times as large as these classical ones. But the model's moments differ in size, and if the real spins do too, no such factor holds.", "The remaining notes are on the crystal's structure and ground state.", "The magnetic order is undecided, since the lowest states are too close to rank with confidence.", "The gap depends on the order: in r²SCAN+U and on the same k-points, another state, with opposed spins and no net moment, has a gap that is 0.30 eV narrower."]}, "run_times": {"this_property": ["r²SCAN+U single point, 11 runs (spin-polarised): from 15 s (10 atoms, 4×4×4 k-mesh) to 63 s (20 atoms, 32 k-points) on 4 vCPUs (Intel Xeon), summing to 8.3 min.", "UppASD, classical Heisenberg Monte Carlo temperature scan with the model's ground state (2 spins and 18 couplings per cell, supercells of some thousands of spins): 24 s on 16 vCPUs (Intel Xeon).", "Together these used 40 vCPU-minutes."]}}